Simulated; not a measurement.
{"step": "Ru(C2H5)F4* → RuF4* + C2H5*", "face": "RuAl(100)", "about": "Part of a network of reactions for the thermal atomic layer deposition of RuAl on itself. The slab was cut from the crystal at rev-vdW-DF2's lattice (a = 2.993 Å), and is 8.8 Å thick, with its lowest 57% of atoms held and Al outermost. In rev-vdW-DF2 it had the lowest surface energy of 8 endings of 5 low-index faces that aren't polar, each in its smallest cell, at chemical potentials midway between those of the film's equilibria with its two neighbouring solids. In rev-vdW-DF2's tests of this slab with Cl, CO and an adatom, a finer k-mesh than the energies' moved an energy of adsorption by up to 0.02 eV (0.9%), a wider cell (where the site was the same) by 0.02 eV (0.9%), and more held layers by 0.02 eV (1.2%), where the percentages are of those energies' mean size.", "method": "Plane-wave PAW DFT in our DFT code. rev-vdW-DF2 made the structures and vibrations, from starts that learned potentials proposed, and r²SCAN+rVV10, optB88-vdW and RPBE are single points on those structures. optB88-vdW is close kin to rev-vdW-DF2, so their agreement shows little, and RPBE has no dispersion, so it binds large fragments too weakly. A star marks what is adsorbed. Each fragment is alone in its cell on a clean face, where a film that grows is crowded and rough. Energies are electronic, with no zero-point energy unless they say so. The slab is Al48Ru36, with its lowest 48 atoms held, in a cell of 1.07 nm² by 27.5 Å, with a dipole correction. Its k-mesh is 2×2 shifted for structures and 3×3 for energies, which are extrapolated from a Gaussian smearing of 0.2 eV. Each energy had a search for lower electronic states. rev-vdW-DF2's also tested for a magnet, and the other methods have spin only where it found one. Wavenumbers are with the slab held still, so by the reduced mass the stretch of a bond to one of its atoms is too low, by up to about half where that atom is much the lighter. Reactants and products are each at their lowest found, and apart, from runs that aren't among those timed here. Atoms count as bonded within 1.22 times the sum of their covalent radii plus 0.1 Å, and hollows of different stacking aren't told apart.", "search": "The learned potential PET-MAD began 18 scans and 40 guesses with the bonds half made, and refined the lowest, which it also tried at 24 other places. Another learned potential climbed from 32 copies of the lowest tops. DFT tried 2 of the lowest paths, and a lower one may exist. Moves between sites and conformers are taken to be faster than the step. One calculator jumped between all these structures, which is the likely cause of any warning on its trajectory's energy.", "known_errors": ["Against 15 barriers of small molecules on Ru, Rh, Ir and NiAl, derived from measurements (three are those of functionals that match molecular beams, one of them RPBE), the mean absolute error was 0.41 eV (46% of the mean size) in rev-vdW-DF2, 0.50 (55%) in r²SCAN+rVV10, 0.35 (39%) in optB88-vdW and 0.16 (18%) in RPBE. On average rev-vdW-DF2 put the 7 from the gas 0.56 eV (77%) too low, the 5 splittings on the surface 0.29 eV (31%) too low and the 3 recombinations 0.28 eV (22%) too high. In rev-vdW-DF2, 29 differences between them of over 0.2 eV (0.87 on average) were 58% off, and 86% had the right sign. So rev-vdW-DF2 missed our pass mark (0.2 eV and 25%, with differences under 50% off and 85% right in sign). RPBE met it. Trends between faces are barely tested. No measured case had a halogen, a precursor or a large ligand, or was on Mo or a silicide.", "In all 26 whole reactions that were checked against tabulated enthalpies (of metal halides, carbonyls and RuO₄), all four methods put the way from the gaseous precursor to the film too far uphill, by a mean 1.6 to 1.9 eV a molecule (47% to 57% of the mean size). Their spread doesn't show this error, and how it's shared among the steps is unknown.", "A random 162 steps were searched again on PET-MAD alone, about three times as hard and from another seed. In rev-vdW-DF2 its top was over 0.1 eV lower (about 14% of a typical barrier) in 24, and that much higher in 11. Only 10 of the lower ones were converged saddles that lead to the products, and those were at most 0.5 eV lower.", "As a test of the program alone, VASP made r²SCAN+rVV10 single points on the same structures for 1099 steps of smaller fragments without spin. Its barriers differed from our DFT code's by a mean 0.004 eV (0.6% of their mean size), and by at most 0.03."], "outcome": "On the lowest proposed path DFT couldn't converge this step's saddle, so the barrier is only an estimate, which may be too high or too low. The top is no stationary point: DFT relaxed it with its reacting coordinates held where PET-MAD's path was highest, and with springs on any other bond within the adsorbate that was about to part. ", "reaction_energy_eV": {"rev-vdW-DF2": -0.22, "r²SCAN+rVV10": -0.14, "optB88-vdW": -0.25, "RPBE": -0.17, "range": "0.11 eV, 56% of their mean size (0.11 eV without RPBE)", "signs": "agree"}, "in_rev-vdW-DF2": {"apart": {"Ru(C2H5)F4*": "Ru to 4 Al; F to 1 Al (×4)", "RuF4*": "Ru to 4 Al and 1 Ru; F to 1 Al (×4)", "C2H5*": "C to 1 Al"}, "at_the_top": {"bonds_to_the_slab_Å": {"Ru1–Al(s)": [2.72, 2.72, 2.78, 2.78], "Ru1–Ru(s)": [3.05], "F9–Al(s)": [1.78], "F10–Al(s)": [1.79], "F11–Al(s)": [1.79], "F12–Al(s)": [1.78]}, "own_bonds_Å": {"C2–C5": 1.47, "Ru1–F9": 2.12, "Ru1–F10": 2.11, "Ru1–F11": 2.11, "Ru1–F12": 2.12}, "bader_charge_e": -2.83, "bader_charges_e": {"Ru1": 0.46, "C2": -0.08, "C5": 0.04, "F9": -0.83, "F10": -0.83, "F11": -0.83, "F12": -0.83}, "work_function_eV": {"clean": 3.36, "with_it": 4.12}, "d_band_centre_of_the_bonded_atoms_when_clean_eV": -1.24, "moment_of_the_cell_μB": 0.86, "largest_move_of_a_slab_atom_Å": 0.16, "wavenumbers_cm-1": "37i 55 66 69 80 87 112 139 171 178 189 201 212 272 361 364 369 377 441 441 461 464 526 802 922 1050 1151 1303 1391 1401 1428 2565 2947 3010 3042 3137"}}, "run_times": ["a search for a fragment's poses with the learned potential PET-MAD (96 atoms): 695 s on 16 vCPUs (AMD EPYC).", "a search for a step's saddles with the learned potential PET-MAD (96 atoms): 1,095 s on 16 vCPUs (Intel Xeon).", "rev-vdW-DF2 search for a saddle and its ends in our DFT code, with the learned potential PET-MAD choosing the steps (96 atoms): 3,501 s on 16 vCPUs (AMD EPYC).", "rev-vdW-DF2 relaxation of a slab in our DFT code (84 atoms): 28 s on 16 vCPUs (AMD EPYC).", "rev-vdW-DF2 single point on a slab in our DFT code, with a search for lower electronic states, 3 runs (84 to 96 atoms): 16 to 222 s each on 16 vCPUs (AMD EPYC).", "r²SCAN+rVV10 single point on a slab in our DFT code, with a search for lower electronic states, 2 runs (84 to 96 atoms): 105 to 488 s each on 16 vCPUs (AMD EPYC, Intel Xeon).", "optB88-vdW single point on a slab in our DFT code, with a search for lower electronic states, 2 runs (84 to 96 atoms): 30 to 226 s each on 16 vCPUs (AMD EPYC).", "RPBE single point on a slab in our DFT code, with a search for lower electronic states, 2 runs (84 to 96 atoms): 25 to 516 s each on 16 vCPUs (AMD EPYC, Intel Xeon).", "searches for saddles and their ends with a learned potential, and not DFT (96 atoms): 83 s on one shared H100.", "rev-vdW-DF2 force constants of an adsorbate by finite differences in our DFT code, 2 runs (96 atoms): 1,102 to 1,441 s each on 16 vCPUs (Intel Xeon)."]}